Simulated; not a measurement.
{"formula": "NiPd4Cu4", "space_group": "I4/mmm", "property": "plasma frequency and Fermi velocity", "method": {"name": "r²SCAN", "program": "The DFT code and BoltzTraP2 26.3.1", "known_error": "In our tests on 28 metals, its plasma frequencies missed the measured ones by 13% in the median and were mostly too high, most of all in the magnets Fe and FeSn, at 1.7 and 2.6 times the measured."}, "notes": ["BoltzTraP2 interpolated the bands from 10557 irreducible k-points. The sums over the Fermi surface are at 300 K, without spin–orbit coupling. The plasma frequency is Drude's, unscreened. All electrons are taken to have one mean free path λ, which isn't calculated. Correlations that make electrons heavier are left out.", "These are the figures of the magnetic order that is given, and can change much with that order.", "The remaining notes are on the crystal's structure and ground state.", "r²SCAN can give a metal moments that are too large, or that the real one lacks, and can choose the wrong order."], "values": {"plasma_frequency_eV": 4.49, "rms_fermi_velocity_1e5_m_per_s": 4.87, "resistivity_times_mean_free_path_1e-16_ohm_m2": 13.8, "lowest_plasma_frequency_eV": 4.41, "highest_plasma_frequency_eV": 4.62, "resistivity_times_mean_free_path_along_best_axis_1e-16_ohm_m2": 12.3, "resistivity_times_mean_free_path_along_worst_axis_1e-16_ohm_m2": 14.7}, "structure": {"cell": {"a": 7.841, "c": 3.813}, "sites": [["Ni", "2a", 0, 0, 0], ["Pd", "8i", 0.3205, 0, 0], ["Cu", "8h", 0.3374, 0.3374, 0]], "relaxed_in": "r²SCAN", "starting_structure": "a calculated one from the Alexandria database"}, "ground_state": {"method": "r²SCAN", "program": "dft", "energy_above_hull_meV_per_atom": 44, "magnetic_order": "antiferromagnetic"}, "notes_on_the_results": {"notes": ["The plasma frequency is 4.41 eV in the ab plane and 4.62 along c, with a root mean square of 4.49. On their own k-mesh, these sums have 0.42 states per eV and atom at the Fermi level.", "The resistivity times λ is 14.7 × 10⁻¹⁶ Ω m² in the ab plane and 12.3 along c, with a harmonic mean of 13.8."]}, "run_times": {"this_property": ["r²SCAN single point with band energies, 88 runs (18 atoms, 640 k-points, spin-polarised): from 38 s (bands at 42 k-points) to 2.4 min (bands at 212 k-points) on 16 vCPUs (AMD EPYC), summing to 1.9 h.", "BoltzTraP2, band interpolation and Boltzmann transport, 5 runs (18 atoms, 26 bands): from 10 s (42 irreducible k-points) to 39 s (1,485 irreducible k-points) on 4 vCPUs (AMD EPYC), summing to 87 s.", "BoltzTraP2, band interpolation and Boltzmann transport, 2 runs (18 atoms, 26 bands): 1.9 min (3,978 irreducible k-points) and 10 min (10,557 irreducible k-points) on 32 vCPUs (AMD EPYC).", "Together these used 37 vCPU-hours."]}}